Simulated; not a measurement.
{"formula": "MoCrGaC", "space_group": "P6_3mc", "property": "magnetic ground state among collinear orders", "method": {"name": "r²SCAN", "program": "dft", "known_error": "On metals of V to Ni other than oxides and halides in our tests, it told rightly whether a magnet has a net moment or is an antiferromagnet in 82 of 96, made strong magnets' net moments 14% too large on average, and gave moments to 13 of 22 that have no magnetic order. Its competing phases and elements may have used any of our builds. Put on one zero, their energies agreed within 0.13 meV per atom in nine of ten, but about one magnetic run in fifty ended in another state."}, "notes": ["The moments are spins alone, and a site's is that within a sphere whose radius is about 0.4 of its atom's shortest bond.", "r²SCAN puts the magnetic metals Cr, Fe and Co too low in energy beside many of their compounds, so one that has been made can seem unstable, most of all where that element is among its competing phases.", "Plain r²SCAN's moments in the antiferromagnetic metals that we tested were about right where the measured ones are large, but 1 to 2 μB too high where those are about 2 μB or less. Plain r²SCAN also gives moments, small or large, to many metals that have no magnetic order."], "caution": "Some of these results are doubtful; see the notes after them.", "structure": {"cell": {"a": 3.004, "c": 12.967}, "sites": [["Mo", "2b", "1/3", "2/3", 0], ["Cr", "2b", "1/3", "2/3", 0.3278], ["Ga", "2b", "1/3", "2/3", 0.6651], ["C", "2a", 0, 0, 0.4046]], "relaxed_in": "r²SCAN", "starting_structure": "a calculated one from the Open Quantum Materials Database"}, "values": {"magnetic_order": "antiferromagnetic", "kind_of_order_is_decided_in_this_method": true, "net_moment_μB_per_formula_unit": 0.0, "site_moments_μB": {"Mo": [0.1, -0.1], "Cr": [2.12, -2.12], "Ga": [0.04, -0.04], "C": [0.12, -0.12]}, "list_of_orders": [{"order": "the ground state's order (spins opposed in none of the Cr–Cr pairs at 3.00 Å and all at 6.73 Å)", "energy_meV_per_magnetic_atom": -15.4}, {"order": "spins opposed in none of the Cr–Cr pairs at 3.00 Å and half at 6.73 Å", "energy_meV_per_magnetic_atom": -5.8}, {"order": "parallel spins", "energy_meV_per_magnetic_atom": 0}, {"order": "spins opposed in 1/3 of the Cr–Cr pairs at 3.00 Å and 5/6 at 6.73 Å", "energy_meV_per_magnetic_atom": 79}]}, "ground_state": {"method": "r²SCAN", "program": "dft", "energy_above_hull_meV_per_atom": 3}, "notes_on_the_results": {"notes": ["By their coarse meshes of k-points, the list's energies can be several meV off.", "Spins are parallel out to 6.01 Å, and opposed in all of the Cr–Cr pairs at 6.71 Å and in all at 7.35 Å. The spins form alternating (001) layers, 6.5 Å apart.", "This is the lowest state found from nine collinear starts. The list's distances and energies, per Cr, are from rougher runs with fewer k-points, on the structure relaxed from parallel spins. With the two compared states relaxed and with the full k-points, this state lies 15.8 meV per Cr below parallel spins. The list leaves out further states, from +114 up."]}}